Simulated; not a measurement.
{"formula": "V2BC", "space_group": "Cmcm", "property": "orbital make-up of the electronic states", "method": {"name": "r²SCAN, with Löwdin's projections of the states", "program": "our DFT code", "known_error": "In our tests on 61 crystals, our DFT code and VASP agreed within 0.05 eV on a centre and 1 point on a share nine times in ten, but another choice of orbitals often changes a share by 10 to 60% of itself, and typically moves a centre by 0.1 eV, or by 0.3 for an early metal's d and 0.7 for a metal's p."}, "notes": ["Our DFT code projects the states on free atoms' orbitals, made orthogonal by Löwdin's method, and our own script averages over energy, so counts and shares are approximate.", "A shell's centre is the mean energy of the middle 80% of its filled states, over all its element's atoms, and its marks are the means around their 10% and 90% points. Its count includes its share of the bonds, so a formally empty shell has one too.", "Energies are from the Fermi level, and states are counted down to −17 eV. A shell may have gaps between its marks, so its centre is a mean and needn't be a level. Weight in a distant band can pull a mark far out, and the centre too.", "Densities of states are of both spins, and are converged to about 5%, except beside narrow peaks and in dips. Those at the Fermi level are averaged over about 0.1 eV, so beside a steep edge they take in its tail.", "The rest of the states lies in shells that aren't named, such as most elements' outer s, or in no orbital, as between the atoms. Most metals' empty p shells aren't projected on, so their neighbours' counts and shares take in part of that weight."], "structure": {"cell": {"a": 2.988, "b": 16.55, "c": 2.942}, "sites": [["V", "4c", 0, 0.0715, 0.25], ["V", "4c", 0, 0.309, 0.25], ["B", "4c", 0, 0.4702, 0.25], ["C", "4c", 0, 0.189, 0.25]], "relaxed_in": "r²SCAN", "starting_structure": "a calculated one from the Alexandria database"}, "values": {"filled_shells": {"V 3d": {"electrons_per_atom": 3.8, "centre_eV": -3.06, "lower_mark_eV": -7.2, "upper_mark_eV": -0.5}, "B 2p": {"electrons_per_atom": 2.6, "centre_eV": -4.58, "lower_mark_eV": null, "upper_mark_eV": -2.3}, "C 2p": {"electrons_per_atom": 3.3, "centre_eV": -4.59, "lower_mark_eV": -6.4, "upper_mark_eV": -2.7}}, "states_at_the_fermi_level_per_eV_per_atom": 0.49, "mean_states_per_eV_per_atom_in_ranges_from_the_fermi_level": {"−1.5 to 0 eV": 0.37, "−0.3 to 0 eV": 0.48, "0 to 0.3 eV": 0.62, "0 to 1.5 eV": 0.72}, "shares_at_the_fermi_level_percent": {"V 3d": 89, "C 2p": 6, "B 2p": 3, "the rest": 2}, "states_at_the_fermi_level_per_eV_per_atom_of_its_element": {"V 3d": 0.88, "B 2p": 0.061, "C 2p": 0.11}}, "ground_state": {"method": "r²SCAN", "program": "our DFT code", "energy_above_hull_meV_per_atom": 46, "magnetic_order": "none"}, "notes_on_the_results": {"notes": ["Part of B 2p lies far down, among the s bands, which pull its lower mark down to −9.1 eV, so that isn't given as a value.", "Within 1.5 eV of the Fermi level the density of states, per eV and atom and averaged over about 0.1 eV, is highest (1.10) at the upper end of that range. Within 1.5 eV of the Fermi level it is lowest (0.30) at −0.65 eV."]}, "run_times": {"this_property": ["Our DFT code, r²SCAN single point with density of states (8 atoms, 12×12×12 k-mesh, 22×22×22 k-mesh for the density of states): 24 s on 16 vCPUs (AMD EPYC)."]}}